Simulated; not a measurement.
{"film": "amorphous InGaZnO₄ of low density (4.75 g/cm³)", "defect": "one H in an oxygen vacancy", "method": "Plane-wave PAW DFT in VASP 6.6.1, with the potentials In_d, Ga_d_GW, Zn, O and H, at 450 eV, in a periodic amorphous cell of about 72 metal atoms, made self-consistent at the one k-point (¼, ¼, ¼). Each run begins with a rough one in PBEsol, which in a charged cell gives a BRMIX warning, as it starts from neutral atoms. Every run is a single point at a structure that r²SCAN relaxed in our DFT code, in a cell that a learned potential had quenched. A defect's structure is a minimum from a search about one site. It needn't be the lowest there, nor its charge the stable one. The cell has one defect for about 100 O, and a uniform background cancels any charge. Its O are matched to the perfect film's by the least movement, which also names any vacant site, and a distance from the defect is from the nearest of that site and its H. r²SCAN and LAK are meta-GGAs, and HSE06 is a screened hybrid. A quadrupole coupling, as NMR sees it, is C_Q = eQV_zz/h, where V_zz is the largest principal value in size of the electric field gradient at the nucleus, with the atoms at rest and no spin. η is that tensor's asymmetry, from 0 to 1, and near 1 the sign of C_Q means little. Q is 2.85783 for ²H, −25.58 for ¹⁷O, 772 for ¹¹⁵In, 107 for ⁷¹Ga and 122 for ⁶⁷Zn, in mb (Pyykkö, Mol. Phys. 116, 1328, 2018), the last good to 8%. The cores are frozen, so their polarisation is left out. The atoms described are any H, any hydroxyl's O, the nearest metal to any H on metal and, where electrons are trapped, the nearby metal or pair of metals whose spheres gain most s electrons in r²SCAN. Beside an H, those must also match the metals that hold the electrons in our DFT code. If that leaves no O or no metal, the most changed one is added, which is that within 4 Å whose 1s level the defect moves most, up or down. In, Ga and Zn count as bonded to O within 2.65, 2.35 and 2.5 Å, and to H within 2.45, 2.2 and 2.25, and H to O within 1.3.", "film's_making": "The film is modelled by 8 cubic, periodic and stoichiometric cells of 168 atoms, with no surface and no hydrogen of their own. A learned potential cooled each from a melt, at 10 K/ps from 1,900 to 700 K, in a swollen box that it then released, which left it less dense, with wider voids. r²SCAN relaxed the cells to zero pressure, though a cube keeps a shear stress of about 1 GPa, and aged them: it put a vacancy (neutral, and +2) or a proton at each O, or a hydride beside each metal atom, relaxed, undid that and relaxed again, and kept any form that was over 0.04 eV lower with no O–O or metal–metal bond. A wider search can still find lower ones. A sputtered or ALD film isn't made so, and its structure may differ.", "known_errors": "Against PySCF's r²SCAN with all electrons in 11 small molecules, the gradients at In, Ga and Zn were on average 10 to 12% too small with the usual potentials, and 2 to 4% with semicore ones, which free the next s and p shells. With either they were about 4% too small at O, and 3% too large at H. In four cells of amorphous InGaZnO₄, semicore potentials raised In's by 10%, Ga's by 9% and Zn's by 4%. No value here is corrected for that. In five defects' cells with the usual potentials, a cutoff of 600 eV or four k-points moved an element's in r²SCAN by under 1% on average. No larger cell was tried, and no second code has repeated a film.", "lab_check": "Against seven measured couplings of Zn, Ga and O in crystalline oxides and hydroxides, r²SCAN's median miss was 20%, which misses our bar of 15%, LAK's 20% and HSE06's 18%. r²SCAN's were 20 to 26% too small at three Ga, 43% at the one Zn, and up to 17% too large at three O. With semicore potentials, which we tried afterwards, its median miss was 18%. We found none at In or H, or in a film.", "series": "Quadrupole couplings: single H atoms in oxygen vacancies in amorphous InGaZnO₄ of low density (4.75 g/cm³)", "cell": {"name": "cell 1, site 149", "atoms_with_no_defect": "In24 Ga24 Zn24 O96", "side_Å": 13.92, "film's_density_g/cm³": 4.75}, "charge": "−1", "hydrogen_is": "H on metal", "metals_about_the_vacant_site_in_the_perfect_film": "In2Zn", "atoms_within_4_Å_of_the_defect_or_described_below,_by_their_numbers_in_this_cell,_xyz_in_Å": "the vacant site: -2.41 -1.39 -1.09; H 167: 0.00 0.00 0.00; In 1: -1.98 -2.05 -2.26; Zn 51: -0.78 0.65 -1.15; In 17: -3.87 -3.19 -0.55; O 113: -5.26 -1.81 -1.67; O 145: -3.70 -1.71 -3.75; O 152: -2.53 -4.28 -2.04; Ga 39: -4.59 -0.23 -2.93; O 147: -2.19 1.94 -1.03; O 161: -0.52 0.41 -3.06; O 111: -0.45 -2.52 -3.57; O 84: -4.90 0.86 -1.41; O 133: -4.88 -2.25 1.06; O 105: 0.21 3.08 -1.73; Zn 60: -1.22 3.37 -0.34; In 6: -5.79 -0.56 0.02; O 125: -2.47 -4.50 0.84; O 81: -3.62 1.19 -3.77", "about_this_form": ["The perfect film here is a lower form of the cell, to which the search for this defect led.", "Its H is bonded as at charge +1, and metals nearby trap the two further electrons. Except in Ga-rich films with no In, such forms nearly always lie over their site's form at +1 in HSE06, even with the Fermi level at the conduction edge."], "nuclei": [{"nucleus": "²H of atom 167", "is": "an H on metal", "neighbours_(and_how_many_O_each_metal_has)": "Zn at 1.53 Å (2 O); nearest O at 3.10 and 3.13 Å", "C_Q_MHz": {"r²SCAN": 0.074, "LAK": 0.077, "HSE06": 0.074}, "η": {"r²SCAN": 0.03, "LAK": 0.03, "HSE06": 0.03}}, {"nucleus": "¹⁷O of atom 152", "is": "the most changed O within 4 Å", "neighbours_(and_how_many_O_each_metal_has)": "Zn at 1.96 Å (4 O), In at 2.28 Å (5 O), In at 2.30 Å (6 O), In at 2.31 Å (3 O)", "from_the_defect_Å": 3.04, "in_the_perfect_film": "Zn at 1.99 Å (4 O), In at 2.09 Å (4 O), In at 2.28 Å (6 O), In at 2.42 Å (6 O)", "moved_from_there_Å": 0.09, "in_the_perfect_film_in_r²SCAN": {"C_Q_MHz": 2.98, "η": 0.34}, "C_Q_MHz": {"r²SCAN": -2.09, "LAK": -1.98, "HSE06": -2.08}, "η": {"r²SCAN": 0.84, "LAK": 0.86, "HSE06": 0.9}}, {"nucleus": "⁶⁷Zn of atom 51", "is": "the nearest metal to an H on metal", "neighbours": "O at 1.92 and 1.94 Å; H at 1.53 Å; nearest metal Zn at 2.87 Å", "from_the_defect_Å": 1.53, "in_the_perfect_film": "O at 1.84, 1.91 and 1.94 Å; nearest metal In at 3.02 Å", "moved_from_there_Å": 1.03, "in_the_perfect_film_in_r²SCAN": {"C_Q_MHz": 51.1, "η": 0.32}, "C_Q_MHz": {"r²SCAN": 51.8, "LAK": 52.0, "HSE06": 52.3}, "η": {"r²SCAN": 0.63, "LAK": 0.6, "HSE06": 0.66}}, {"nucleus": "¹¹⁵In of atom 1", "is": "a metal with a share of the trapped electrons", "neighbours": "O at 2.07, 2.30 and 2.31 Å; nearest metal In at 2.80 Å", "from_the_defect_Å": 1.41, "in_the_perfect_film": "O at 1.99, 2.03, 2.09 and 2.09 Å; nearest metal In at 3.00 Å", "moved_from_there_Å": 0.66, "s_electrons_gained_in_r²SCAN": 0.2, "in_the_perfect_film_in_r²SCAN": {"C_Q_MHz": -261, "η": 0.21}, "C_Q_MHz": {"r²SCAN": -405, "LAK": -408, "HSE06": -429}, "η": {"r²SCAN": 0.17, "LAK": 0.17, "HSE06": 0.15}}, {"nucleus": "¹¹⁵In of atom 17", "is": "a metal with a share of the trapped electrons", "neighbours": "O at 2.12, 2.13, 2.25, 2.28 and 2.37 Å; nearest metal In at 2.80 Å", "from_the_defect_Å": 2.38, "in_the_perfect_film": "O at 2.10, 2.17, 2.22, 2.28, 2.28 and 2.32 Å; nearest metal In at 3.00 Å", "moved_from_there_Å": 0.18, "s_electrons_gained_in_r²SCAN": 0.07, "in_the_perfect_film_in_r²SCAN": {"C_Q_MHz": 186, "η": 0.52}, "C_Q_MHz": {"r²SCAN": 213, "LAK": 212, "HSE06": 225}, "η": {"r²SCAN": 0.59, "LAK": 0.59, "HSE06": 0.59}}], "other_atoms_within_4_Å": {"columns": "the atom (and its neighbours), its distance from the defect in Å, C_Q in MHz in the perfect film in r²SCAN, the same here in r²SCAN, LAK and HSE06, and η here in r²SCAN", "rows": ["O 113 (In2GaZn) 2.93 2.78 3.25 2.88 3.44 0.65", "O 145 (InGaZn2) 2.98 2.80 2.26 2.22 2.30 0.72", "Ga 39 (5 O) 3.08 13.4 -16.8 -17.0 -17.7 0.62", "O 147 (InZn2) 3.10 5.01 4.80 4.43 5.06 0.53", "O 161 (In2Zn) 3.13 4.80 4.33 3.84 4.56 0.43", "O 111 (In2Ga) 3.37 5.77 5.01 4.47 5.30 0.60", "O 84 (In3Ga) 3.37 2.42 2.49 2.42 2.53 0.43", "O 133 (In3) 3.38 5.76 5.79 5.27 6.03 0.71", "O 105 (InZn2) 3.54 -4.88 -4.55 -4.24 -4.75 0.74", "Zn 60 (3 O) 3.60 49.8 46.9 47.5 48.0 0.71", "In 6 (5 O) 3.65 335 342 333 363 0.24", "O 125 (In2Zn2) 3.66 2.66 2.43 2.24 2.51 0.41", "O 81 (InGa2) 3.92 4.86 5.47 5.07 5.71 0.56"]}, "run_times": ["r²SCAN ground state, with core levels and field gradients, in VASP, 2 runs (168 atoms): 582 to 668 s each on 16 vCPUs (Intel Xeon).", "LAK ground state, with core levels and field gradients, in VASP (168 atoms): 1,032 s on 16 vCPUs (AMD EPYC).", "HSE06 ground state, with core levels and field gradients, in VASP (168 atoms): 3,544 s on 16 vCPUs (Intel Xeon)."]}